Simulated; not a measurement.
{"formula": "C10H13NO2S", "space_group": "P-1", "property": "refractive index and optical absorption", "method": {"name": "r²SCAN+rVV10 by independent particles, moved to HSE06's gap, without excitons, local fields, phonons or spin–orbit coupling", "program": "dft", "known_error": "In our tests on three crystals of molecules or rare-gas atoms the refractive index was 6 to 9% too high, partly because their relaxed cells are denser than the measured ones."}, "notes": ["Local fields, which are strong in a molecule or a molecular ion, would lower the index most along its bonds, and can halve the birefringence, though they hardly changed a carbonate's.", "The onsets rest on HSE06's gap, which is too narrow in such crystals, and leave out excitons, which lower a real edge and so take back much of that error, or reverse it. In our two tests, that gap lay 0.3 and 0.4 eV above the measured edge of absorption.", "Coordinates of k are in the reciprocal axes of the conventional cell.", "The remaining notes are on the crystal's structure and ground state.", "In a crystal of molecules, the gap in r²SCAN+rVV10 was typically 35 to 45% narrower than by G₀W₀ in our tests."], "structure": {"cell": {"a": 7.239, "b": 8.222, "c": 9.335, "alpha": 87.37, "beta": 74.75, "gamma": 69.55}, "sites": [["C", "2i", 0.0801, 0.2259, 0.4397], ["C", "2i", 0.0908, 0.0817, 0.6679], ["C", "2i", 0.1086, 0.8096, 0.2655], ["C", "2i", 0.1188, 0.6626, 0.4962], ["C", "2i", 0.1858, 0.0986, 0.5208], ["C", "2i", 0.2117, 0.683, 0.3481], ["C", "2i", 0.2302, 0.5244, 0.5843], ["C", "2i", 0.2818, 0.4392, 0.9848], ["C", "2i", 0.3837, 0.157, 0.8457], ["C", "2i", 0.3681, 0.2671, 0.9744], ["H", "2i", 0.1221, 0.4835, 0.6697], ["H", "2i", 0.1548, 0.2409, 0.3254], ["H", "2i", 0.1318, 0.0997, 0.9806], ["H", "2i", 0.1813, 0.8228, 0.1501], ["H", "2i", 0.2163, 0.5122, 0.8995], ["H", "2i", 0.3297, 0.2391, 0.7586], ["H", "2i", 0.3156, 0.5749, 0.6402], ["H", "2i", 0.2749, 0.5133, 0.0802], ["H", "2i", 0.3381, 0.4114, 0.5133], ["H", "2i", 0.3411, 0.0144, 0.4714], ["H", "2i", 0.366, 0.5966, 0.2964], ["H", "2i", 0.4322, 0.1984, 0.0621], ["H", "2i", 0.5425, 0.0734, 0.7978], ["O", "2i", 0.0993, 0.84, 0.8608], ["O", "2i", 0.4254, 0.8319, 0.6822], ["N", "2i", 0.264, 0.0431, 0.8993], ["S", "2i", 0.228, 0.9309, 0.7765]], "relaxed_in": "r²SCAN+rVV10", "starting_structure": "a measured one from the Crystallography Open Database"}, "values": {"refractive_index_at_long_wavelengths": 1.71, "electronic_permittivity": 2.93, "refractive_index_at_589_nm": 1.75, "refractive_index_at_589_nm_by_polarisation": {"at 37° from a": 1.6, "at 43° from c": 1.77, "at 52° from b": 1.85}, "birefringence_at_long_wavelengths": 0.219, "birefringence_at_589_nm": 0.25, "abbe_number": 29, "onset_of_direct_absorption_at_1_per_μm_eV": 5.06, "onset_above_band_gap_eV": 0.09, "onset_of_direct_absorption_at_10_per_μm_eV": 5.12, "direct_absorption_at_589_nm_per_μm": 0, "efficiency_of_an_ideal_solar_cell_0.5_μm_thick_by_direct_absorption_percent": 0.0}, "ground_state": {"method": "r²SCAN+rVV10", "program": "dft", "energy_above_hull_meV_per_atom": 207, "magnetic_order": "none"}, "notes_on_the_results": {"notes": ["Every transition is moved up by 0.81 eV, which makes the least direct gap 5.06 eV, as in HSE06. The band gap in HSE06 is 4.97 eV, and without phonons nothing is absorbed between the two.", "The transition across r²SCAN+rVV10's least direct gap, at a point near k = (0.52, 0.15, 0.03), is weak: its Kane energy 2|p|²/m is 0.31 eV, as a mean over polarisations. The first transition at that point whose mean Kane energy is 1 eV or more lies 0.27 eV higher. But absorption is strong just above that gap, so the transition across the least direct gap doesn't describe the edge.", "Some polarisation reaches 1 per μm at 5.06 eV, and at 5.30 eV all of them do, a spread of 0.23 eV. The first polarisation lies at 50° from c and the last at 32° from a, 82° apart.", "Up to 12 eV, the mean ε₂, smoothed by 0.1 eV, has peaks of 5.2 at 5.8 eV and 4.1 at 6.2 eV.", "The remaining notes are on the crystal's structure and ground state.", "Its volume ends 6% smaller than in the measured structure from which it began. The calculation leaves out thermal and zero-point expansion."]}, "run_times": {"this_property": ["HSE06 single point with band energies (54 atoms, 12 k-points, bands at 8 k-points): 28 s on 16 vCPUs (AMD EPYC).", "r²SCAN+rVV10 single point with independent-particle optics (54 atoms, 40 k-points, 202 bands, k·p interpolation between the k-points): 34 s on 16 vCPUs (AMD EPYC).", "r²SCAN+rVV10 single point with independent-particle optics (54 atoms, 40 k-points, 1 k-point for the optics, 80 empty bands): 31 s on 16 vCPUs (AMD EPYC).", "Together these used 25 vCPU-minutes."]}}